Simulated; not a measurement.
{"formula": "V3Fe", "space_group": "Fm-3m", "property": "relaxed structure and formation energy", "method": {"name": "r²SCAN", "program": "dft", "known_error": "On magnetic metals in our tests, it missed measured formation enthalpies by 0.08 eV per atom and volumes by 2% on average. Its competing phases and elements may have used any of our builds. Put on one zero, their energies agreed within 0.13 meV per atom in nine of ten, but about one magnetic run in fifty ended in another state."}, "notes": ["A learned potential took the relaxation's first steps, and DFT finished it. No distortion of lower symmetry was looked for, except any that an order of spins or orbitals brings, so the crystal may be unstable against one.", "The hull is built from a list of measured and predicted phases of these elements, in the same method. Most of those were relaxed by a learned potential and then loosely by DFT, which in a few left the potential's cell as it was.", "In our tests the cohesive energies of 22 transition metals missed by 0.4 eV per atom on average, and a compound carries its elements' errors in proportion.", "The states at the Fermi level are averaged over about 0.1 eV.", "A label such as V1 counts that element's sites, in the structure's order.", "The formation energy is relative to bcc V and ferromagnetic bcc Fe.", "The relaxed crystal is itself among the listed phases, one from the Materials Project.", "r²SCAN puts the magnetic metals Cr, Fe and Co too low in energy beside many of their compounds, so one that has been made can seem unstable, most of all where that element is among its competing phases. In our tests, the formation energies of CoSb, Co₂P, Zr₂Co, HfCo₂, FeGe, FeSi and Cr₃Si lay about 0.1 to 0.2 eV per atom above measured ones, but those of Pt's alloys with Cr or Fe (CrPt₃, FePt, FePt₃ and Fe₃Pt) lay about as far below.", "r²SCAN can give a metal moments that are too large, or that the real one lacks, and can choose the wrong order."], "caution": "Some of these results are doubtful; see the notes after them.", "values": {"formation_energy_eV_per_atom": -0.062, "energy_above_hull_meV_per_atom": 23, "cohesive_energy_eV_per_atom": 4.73, "band_gap_eV": 0.0, "states_at_fermi_level_per_eV_per_atom": 0.66, "unenhanced_sommerfeld_coefficient_mJ_per_K2_per_mol_of_atoms": 1.55, "density_g_per_cm3": 6.89, "volume_Å3_per_atom": 12.58, "magnetic_order": "ferrimagnetic", "kind_of_order_is_decided_in_this_method": true, "net_moment_μB_per_formula_unit": 0.7, "dimensions_of_bonding": 3, "is_polar": false, "nearest_neighbours_Å": {"V–Fe": 2.54, "V–V": 2.54}, "neighbours": {"V1": "8 V at 2.54 Å and 6 Fe at 2.93 Å", "V2": "10 V (4 at 2.54 and 6 at 2.93 Å) and 4 Fe at 2.54 Å", "Fe": "14 V (8 at 2.54 and 6 at 2.93 Å)"}, "lowest_mixture_of_other_formulas": [{"formula": "V5Fe", "space_group": "Cmmm", "share_of_atoms": 0.833, "formation_energy_eV_per_atom": -0.051, "structure_is_from": "OQMD"}, {"formula": "VFe2", "space_group": "I4/mmm", "share_of_atoms": 0.167, "formation_energy_eV_per_atom": -0.127, "structure_is_by_analogy": true}], "energy_above_that_mixture_meV_per_atom": 2}, "structure": {"cell": {"a": 5.861}, "sites": [["V", "4a", 0, 0, 0], ["V", "8c", 0.25, 0.25, 0.25], ["Fe", "4b", 0.5, 0.5, 0.5]], "relaxed_in": "r²SCAN", "before_relaxation": {"source": "a calculated one from the Open Quantum Materials Database", "space_group": "Fm-3m", "cell": {"a": 5.792}, "sites": [["V", "4a", 0, 0, 0], ["V", "8c", 0.25, 0.25, 0.25], ["Fe", "4b", 0.5, 0.5, 0.5]]}}, "notes_on_the_results": {"notes": ["The crystal lies 23 meV per atom above another structure of this formula, one built by analogy with a form of Mn₃Fe, in space group P4/mmm. That structure has a formation energy of −0.085 eV per atom and 12.7 Å³ per atom, and is listed with 4 atoms in its primitive cell. On its own mesh of k-points, that structure's gap is zero in r²SCAN.", "Another structure of this formula, one from the Materials Project in space group Pm-3n, lies 10 meV per atom below the crystal."]}, "run_times": {"relaxation_and_ground_state": ["The learned potential PET-OMat, first guess at the structure, which DFT may not use (4 atoms): 11 s on 4 vCPUs (AMD EPYC).", "r²SCAN single point, 3 runs (4 atoms, spin-polarised): from 6 s (6×6×6 k-mesh) to 14 s (1,024 k-points, light settings) on 4 vCPUs (AMD EPYC), summing to 30 s.", "r²SCAN relaxation (4 atoms, 9×9×9 k-mesh, spin-polarised, 7 steps): 11 s on 4 vCPUs (AMD EPYC).", "r²SCAN relaxation (4 atoms, 16×16×16 k-mesh, spin-polarised, 6 steps): 7 s on 16 vCPUs (AMD EPYC).", "r²SCAN single point, 15 runs (light settings): from 5 s (4 atoms, 1,024 k-points) to 21 s (8 atoms, 512 k-points, spin-polarised) on 4 vCPUs (AMD EPYC), summing to 2.6 min.", "r²SCAN single point with band energies (4 atoms, 16×16×16 k-mesh, bands at 145 k-points, spin-polarised): 12 s on 4 vCPUs (AMD EPYC).", "Together these used 17 vCPU-minutes."]}}